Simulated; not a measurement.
{"formula": "MgIn", "space_group": "Pmma", "property": "optical response and colour of a metal", "method": {"name": "r²SCAN", "program": "dft", "known_error": "In our tests on 21 metals, its reflectance near 633 nm missed the measured one by 4 percentage points in the median, but by 19 to 28 in copper, TiN and AuAl₂, and in an earlier test by 38 in VN."}, "notes": ["The spectrum is that of independent particles, without local fields or spin–orbit coupling. The free electrons' damping isn't calculated, but taken as 0.1 eV. The transitions between bands are smeared by 0.1 eV, and their lifetimes, which would smooth peaks and dips, are left out.", "A reflectance is a flat surface's at normal incidence, and the colour is that of its mirror reflection in daylight. They and ε are means over polarisations. The film is free-standing and has that mean ε, and the sunlight is AM1.5G. The sphere is far smaller than the wavelength, and a value for a range is a mean over photon energy. The dip is the lowest clear local minimum from 390 to 750 nm, and its place is only rough.", "The lowest plasmon is taken as the first energy at which ε₁ rises through zero with an ε₂ under 2, or under 5 if that zero is sharp. The strongest peak of energy loss can lie far higher. Over 8 eV ε₁ often grazes zero, so the plasmon can be many eV wide, and another zero could have counted. Its energy hasn't been tested against measurement."], "caution": "The crystal's structure or ground state is in some doubt; see the notes after the results.", "values": {"unscreened_plasma_energy_of_free_electrons_eV": 8.82, "least_unscreened_plasma_energy_over_polarisations_eV": 8.32, "polarisation_of_plasmon_and_onset": "none, as they are those of the mean ε", "lowest_plasmon_eV": 11.55, "interband_onset_eV": null, "reflectance_percent": {"450 nm": 87, "550 nm": 81, "633 nm": 77, "650 nm": 76}, "permittivity_at_633_nm": {"ε1": -22, "ε2": 23}, "dip_in_reflectance": {"wavelength_nm": 660, "reflectance_percent": 76}, "interband_ε2": {"0.5 eV": 132, "0.75 eV": 79, "1 eV": 42, "1.25 eV": 20, "1.5 eV": 21, "2 eV": 22, "3 eV": 5.6, "5 eV": 1.0}, "plasmonic_quality_−ε1/ε2_at_633_nm": 0.98, "colour_CIELAB": {"L*": 92, "a*": -1, "b*": -4, "C*": 4}, "sunlight_absorbed_by_an_opaque_piece_percent": 14, "daylight_through_a_10_nm_film_percent": 14, "width_of_hyperbolic_range_eV": 0.0, "absorption_of_a_small_sphere_in_water_um2_per_um3": {"400 to 700 nm": 5.8, "700 to 1350 nm": 1.3}, "mean_interband_ε2_from_800_to_2500_nm": 54}, "structure": {"cell": {"a": 5.268, "b": 3.264, "c": 5.312}, "sites": [["Mg", "2e", 0.25, 0, 0.184], ["In", "2f", 0.25, 0.5, 0.6872]], "relaxed_in": "r²SCAN", "starting_structure": "a calculated one from the Materials Project"}, "ground_state": {"method": "r²SCAN", "program": "dft", "energy_above_hull_meV_per_atom": 21, "magnetic_order": "none"}, "notes_on_the_results": {"notes": ["The free electrons' plasma energy is 8.82 eV (9.1 along a, 9.1 along b and 8.3 along c). With the transitions between bands, the lowest plasmon lies at 11.55 eV, where the mean ε₁ rises through zero and ε₂, with the free electrons' part, is 0.10.", "Up to 8 eV, the mean ε₂ of the transitions between bands has a local peak of 22 at 2.1 eV. It is already over 1 at 0.3 eV, the lowest energy that is looked at, so no onset is given. A clear window, in which it stays under 1 just above the plasmon, is looked for only where the plasmon lies under 5 eV.", "At 633 nm, by axis, ε is −31 + 17i along a, −12 + 28i along b and −25 + 23i along c. Depending on the polarisation, it reflects 85% along a, 68% along b and 78% along c, a contrast of 17 points.", "The absorption of a small sphere of it in water has no strong, clear peak between 0.5 and 5 eV, but rises to 100 μm² per μm³ by 5 eV. The sphere's plasmon needs ε₁ near −3.5 and a small ε₂.", "The remaining notes are on the crystal's structure and ground state.", "The crystal lies 21 meV per atom above another structure of this formula, a measured one (COD 1538230) in space group P4/mmm."]}, "run_times": {"this_property": ["r²SCAN single point with independent-particle optics (4 atoms, 648 k-points, 324-point k-mesh for the optics, 52 bands, k·p interpolation between the k-points): 64 s on 4 vCPUs (Intel Xeon)."]}}